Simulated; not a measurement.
{"formula": "Sn2O(CN2)", "space_group": "Pccn", "property": "surface energy and band edges", "of": {"face": "(1 0 0)", "termination": "half a plane of N, with half a plane of C at 0.67 Å, Sn at 0.93 Å, half a plane of N at 1.34 Å and O at 2.04 Å beneath it as cut"}, "method": {"name": "r²SCAN on a slab, with HSE06 for the band edges that are marked so", "program": "dft", "known_error": "In our tests on ten faces, ionisation energies were on average 0.4 eV off in HSE06 and 0.8 in r²SCAN, and up to 1.1 and 1.7 too low (MgO), and seven faces' affinities 0.3 and 0.4 eV off on average, and up to 0.9 and 1.2; the surface energy is untested."}, "notes": ["The cut isn't flat, but goes round some atoms.", "The cut breaks 5.3 Sn–N (2.23 to 2.42 Å) bonds per nm², for the two new faces together.", "The slab is bare and stoichiometric. A learned potential (PET-OMat) chose its cut and starting positions, from which r²SCAN relaxed it, with its middle held. A reconstruction may have been missed.", "The values leave out spin–orbit coupling.", "The remaining notes are on the crystal's structure and ground state.", "The gap in r²SCAN is typically 20 to 30% too narrow, by our tests."], "caution": "Some of these results are doubtful; see the notes after them.", "values": {"surface_energy_J_per_m2": 0.39, "ionisation_energy_eV": 5.16, "electron_affinity_eV": 3.58, "ionisation_energy_hse06_eV": 5.37, "electron_affinity_hse06_eV": 3.37, "gap_at_face_eV": 1.58, "tensile_surface_stress_averaged_over_directions_N_per_m": 0.3, "outer_atoms_move_out_from_slab_middle_A": {"N": -0.61}}, "structure": {"cell": {"a": 5.46, "b": 13.506, "c": 5.561}, "sites": [["Sn", "8e", 0.0476, 0.1505, 0.4651], ["C", "4a", 0, 0, 0], ["O", "4c", 0.25, 0.25, 0.2504], ["N", "8e", 0.1231, 0.0665, 0.0874]], "relaxed_in": "r²SCAN", "starting_structure": "a calculated one from the Materials Cloud three-dimensional crystals database, as copied in the data set Massive Atomic Diversity", "slab": {"atoms": 72, "thickness_A": 16.4, "surface_cell": {"a": 5.56, "b": 13.51, "gamma": 90.0}}}, "ground_state": {"method": "r²SCAN", "program": "dft", "energy_above_hull_meV_per_atom": 78, "magnetic_order": "none"}, "notes_on_the_results": {"notes": ["Relaxing moves N atoms by up to 1.6 Å, so the values are of a face that has rearranged, and may no longer end as it was cut."]}, "run_times": {"this_property": ["The learned potential PET-OMat, first guess at the structure, which DFT may not use (24 atoms): 12 s on 4 vCPUs (Intel Xeon).", "The learned potential PET-OMat, screening and relaxations of candidate slabs, 3 runs (at most 128 atoms): from 2.0 min (1 face) to 11 min (13 faces) on 16 vCPUs, summing to 17 min.", "r²SCAN relaxation in a fixed cell, 5 runs (cell with vacuum): from 24 s (72 atoms, 6 k-points, 6 steps) to 57 s (72 atoms, 6 k-points, 7 steps) on 16 vCPUs (AMD EPYC), summing to 3.3 min.", "r²SCAN single point, 4 runs (8 k-points, cell with vacuum): from 20 s (48 atoms) to 34 s (72 atoms) on 16 vCPUs (AMD EPYC), summing to 1.8 min.", "r²SCAN single point, 6 runs: from 20 s (24 atoms, 40 k-points) to 41 s (48 atoms, 3 k-points, cell with vacuum) on 4 vCPUs (AMD EPYC), summing to 2.7 min.", "r²SCAN single point with band energies, 2 runs (72 atoms, 8 k-points, bands at 18 k-points, cell with vacuum): 74 to 83 s each on 16 vCPUs (AMD EPYC).", "r²SCAN single point with band energies, 2 runs (24 atoms, bands at 1 k-point): 14 s (18 k-points) and 17 s (24 k-points) on 4 vCPUs (AMD EPYC).", "HSE06 single point with band energies (24 atoms, 24 k-points, bands at 3 k-points): 65 s on 16 vCPUs (AMD EPYC).", "HSE06 single point, 2 runs (48 atoms, 3 k-points, cell with vacuum): 49 to 70 s each on 16 vCPUs (AMD EPYC).", "Together these used 7.7 vCPU-hours.", "These runs were for 3 cuts of its faces together."]}}